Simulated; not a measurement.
{"formula": "Pd2PtTe2", "space_group": "Ibam", "property": "Bader charges", "method": {"name": "r²SCAN, with Bader's analysis of the density", "program": "our DFT code", "known_error": "In our tests on over 100 crystals, our DFT code's and VASP's mean charges of an element differed by 0.01 e in the median, and by about 0.3 e at most, in perchlorates, where our DFT code's match a calculation with all the electrons."}, "notes": ["A Bader charge is not an oxidation state: in a salt it's usually smaller, and in an alloy it also counts how the atoms share the space.", "Our own script averages the atoms' charges, and gives any maximum of the density on a bond between two like atoms of a non-metal or metalloid to those atoms.", "Electrons between the atoms, as in an electride, count as an atom's unless the density has a maximum there.", "The values leave out spin–orbit coupling."], "structure": {"cell": {"a": 6.537, "b": 11.082, "c": 5.54}, "sites": [["Pd", "8j", 0.1431, 0.3909, 0], ["Pt", "4a", 0, 0, 0.25], ["Te", "8j", 0.2468, 0.1486, 0]], "relaxed_in": "r²SCAN", "starting_structure": "a calculated one from the Alexandria database"}, "values": {"mean_charges_e": {"Pd": -0.09, "Pt": -0.42, "Te": 0.3}, "mean_basin_volumes_Å3": {"Pd": 18.1, "Pt": 18.9, "Te": 22.7}}, "ground_state": {"method": "r²SCAN", "program": "our DFT code", "energy_above_hull_meV_per_atom": 78, "magnetic_order": "none"}, "run_times": {"this_property": ["Our DFT code, r²SCAN single point with Bader charges (10 atoms, 480 k-points): 56 s on 4 vCPUs (Intel Xeon)."]}}